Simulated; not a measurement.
{"formula": "Zr4Co3", "space_group": "C2/m", "property": "Bader charges", "method": {"name": "r²SCAN, with Bader's analysis of the density", "program": "our DFT code", "known_error": "In our tests on over 100 crystals, our DFT code's and VASP's mean charges of an element differed by 0.01 e in the median, and by about 0.3 e at most, in perchlorates, where our DFT code's match a calculation with all the electrons."}, "notes": ["Sites are numbered by element in the order of the structure's list, and are given only where an element's atoms differ by 0.05 e or more.", "A Bader charge is not an oxidation state: in a salt it's usually smaller, and in an alloy it also counts how the atoms share the space.", "Our own script averages the atoms' charges, and gives any maximum of the density on a bond between two like atoms of a non-metal or metalloid to those atoms.", "Electrons between the atoms, as in an electride, count as an atom's unless the density has a maximum there.", "The remaining notes are on the crystal's structure and ground state.", "r²SCAN puts the magnetic metals Cr, Fe and Co too low in energy beside many of their compounds, so one that has been made can seem unstable, most of all where that element is among its competing phases."], "caution": "The crystal's structure or ground state is in some doubt; see the notes after the results.", "structure": {"cell": {"a": 12.331, "b": 4.061, "c": 5.36, "beta": 109.57}, "sites": [["Zr", "4i", 0.1582, 0, 0.8003], ["Zr", "4i", 0.4087, 0, 0.7101], ["Co", "2a", 0, 0, 0], ["Co", "4i", 0.2248, 0, 0.309]], "relaxed_in": "r²SCAN", "starting_structure": "a calculated one from the Alexandria database"}, "values": {"mean_charges_e": {"Zr": 1.19, "Co": -1.59}, "charges_of_unlike_sites_e": {"Zr1": 1.3, "Zr2": 1.09, "Co1": -1.66, "Co2": -1.56}, "mean_basin_volumes_Å3": {"Zr": 17.0, "Co": 19.5}}, "ground_state": {"method": "r²SCAN", "program": "our DFT code", "energy_above_hull_meV_per_atom": 173, "magnetic_order": "antiferromagnetic", "kind_of_order_is_decided_in_this_method": false}, "notes_on_the_results": {"notes": ["The remaining notes are on the crystal's structure and ground state.", "The magnetic order is undecided, since the lowest states are too close to rank with confidence. Only some starts reach its moments, and DFT often gives such a metal moments that the real one lacks, so this one's may not be real."]}, "run_times": {"this_property": ["Our DFT code, r²SCAN single point with Bader charges (14 atoms, 384 k-points, spin-polarised): 91 s on 16 vCPUs (AMD EPYC)."]}}